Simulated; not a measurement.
{"formula": "Cs2CuAuCl6", "space_group": "I4/mmm", "property": "spin–orbit splittings at the band edges", "method": {"name": "r²SCAN with spin–orbit coupling", "program": "dft", "known_error": "In our tests on 11 semiconductors with no atom heavier than tellurium, r²SCAN's split-off energies were typically 5% under the measured ones (in Carrier and Wei, arXiv:cond-mat/0403409), while its gaps are usually too narrow, and its spin splittings have had only one test against measurement (Sakano et al., arXiv:1205.3005)."}, "notes": ["The bands, and so the gap, were made self-consistent with spin–orbit coupling, with no atom moved.", "The crystal has an inversion, which with time reversal keeps every level twofold, so no band's spins are split.", "Coordinates of k are in the reciprocal axes of the conventional cell.", "The remaining notes are on the crystal's structure and ground state.", "r²SCAN+rVV10 puts Cu's and Ag's filled d levels too high, so such a compound's gap is typically 1 to 2 eV too narrow, and can close."], "structure": {"cell": {"a": 7.111, "c": 10.666}, "sites": [["Cs", "4d", 0, 0.5, 0.25], ["Cu", "2a", 0, 0, 0], ["Au", "2b", 0, 0, 0.5], ["Cl", "4e", 0, 0, 0.2037], ["Cl", "8h", 0.2654, 0.2654, 0]], "relaxed_in": "r²SCAN+rVV10", "starting_structure": "a calculated one from the Open Quantum Materials Database"}, "values": {"r²SCAN_gap_without_the_coupling_eV": 0.38, "r²SCAN_gap_with_the_coupling_eV": 0.38, "valence_top_at": "near k = (0.38, 0, 0)", "conduction_bottom_at": "near k = (0.5, 0, 0)", "valence_spin_splitting_meV": 0, "valence_spin_splitting_coefficient_α_eV_Å": 0, "conduction_spin_splitting_meV": 0, "conduction_spin_splitting_coefficient_α_eV_Å": 0}, "ground_state": {"method": "r²SCAN+rVV10", "program": "dft", "energy_above_hull_meV_per_atom": 0, "magnetic_order": "none"}, "notes_on_the_results": {"notes": ["Without the coupling, neither edge is a threefold level that lies clear of the other bands, so no split-off energy is given."]}, "run_times": {"this_property": ["r²SCAN single point, 2 runs (10 atoms): 7 s (75 k-points) and 11 s (144 k-points) on 4 vCPUs (Intel Xeon).", "r²SCAN single point with band energies, 2 runs (10 atoms, 72 k-points): 10 s (bands at 15 k-points) and 24 s (bands at 63 k-points) on 4 vCPUs (Intel Xeon).", "r²SCAN+SOC single point with band energies (10 atoms, 75 k-points, with a search for the band edges over many further k-points): 14 s on 16 vCPUs (Intel Xeon).", "Together these used 7.2 vCPU-minutes."]}}